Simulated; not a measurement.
{"formula": "BaDy2MnO5", "space_group": "Pnma", "property": "band gap", "method": {"name": "HSE06, without phonons or spin–orbit coupling", "program": "our DFT code", "known_error": "In our tests on 44 magnetic insulators of 3d metals, HSE06 missed the measured gap, mostly an edge of absorption, by 0.7 eV on average, and was usually too wide."}, "notes": ["Real 4f levels can lie within the gap, and absorb light below it.", "Excitations within a partly filled d shell can absorb light far below this gap.", "Coordinates of k are in the reciprocal axes of the conventional cell.", "The remaining notes are on the crystal's structure and ground state.", "Dy is calculated as trivalent, with its 4f electrons held in the core, so their moment and levels are left out. Its PAW file is pslibrary's, regenerated with an added f projector that was set by agreement with VASP.", "r²SCAN+U can choose the wrong magnetic order, or give one to a crystal that really has none."], "structure": {"cell": {"a": 12.4, "b": 5.75, "c": 7.126}, "sites": [["Ba", "4c", 0.1006, 0.25, 0.0819], ["Dy", "4c", 0.2066, 0.25, 0.6243], ["Dy", "4c", 0.4257, 0.25, 0.9012], ["Mn", "4c", 0.3479, 0.25, 0.3087], ["O", "4c", 0.3989, 0.25, 0.5786], ["O", "8d", 0.0649, 0.4991, 0.6639], ["O", "8d", 0.2243, -0.0007, 0.3624]], "relaxed_in": "r²SCAN+U (U = 1.7 eV on Mn)", "starting_structure": "a measured one from the Crystallography Open Database"}, "values": {"band_gap_eV": 2.88, "gap_type": "direct", "valence_top_at": "zone-boundary point k = (0.5, 0, 0)", "conduction_bottom_at": "zone-boundary point k = (0.5, 0, 0)", "least_direct_gap_eV": 2.88, "sizes_of_the_largest_moments_within_atomic_spheres_μB": {"Mn": 3.96}}, "ground_state": {"method": "r²SCAN+U", "program": "our DFT code", "energy_above_hull_meV_per_atom": 0, "band_gap_eV": 1.95, "magnetic_order_without_4f_moments": "antiferromagnetic"}, "notes_on_the_results": {"notes": ["The valence bands are as high at Γ, to within 0.01 eV.", "The remaining notes are on the crystal's structure and ground state.", "In rougher runs, whose k-points may differ, another magnetic order lies level with the one that is given, and has a gap in r²SCAN+U that is about 0.3 eV wider."]}, "run_times": {"this_property": ["Our DFT code, HSE06 single point with band energies (36 atoms, 18 k-points, bands at 7 k-points, spin-polarised): 14 min on 32 vCPUs (Intel Xeon)."]}}